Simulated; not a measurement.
{"formula": "ZnIn6Sb2", "space_group": "P-62m", "property": "relaxed structure and formation energy", "method": {"name": "r²SCAN+rVV10", "program": "dft"}, "notes": ["A learned potential took the relaxation's first steps, and DFT finished it. No distortion of lower symmetry was looked for, except any that an order of spins or orbitals brings, so the crystal may be unstable against one.", "The values with spin–orbit coupling rest on a further run, with no atom moved. All the others leave it out.", "The hull is built from a list of measured and predicted phases of these elements, in the same method. Most of those were relaxed by a learned potential and then loosely by DFT, which in a few left the potential's cell as it was.", "The states at the Fermi level are averaged over about 0.1 eV.", "A label such as In1 counts that element's sites, in the structure's order.", "The formation energy is relative to hcp Zn, fcc In and rhombohedral Sb.", "Our list of phases has no other structure of this formula, so none was compared."], "structure": {"cell": {"a": 7.851, "c": 4.39}, "sites": [["Zn", "1a", 0, 0, 0], ["In", "3f", 0.3866, 0, 0], ["In", "3g", 0.7583, 0, 0.5], ["Sb", "2d", "1/3", "2/3", 0.5]], "relaxed_in": "r²SCAN+rVV10", "before_relaxation": {"source": "a calculated one from the Alexandria database", "space_group": "P-62m", "cell": {"a": 7.989, "c": 4.459}, "sites": [["Zn", "1a", 0, 0, 0], ["In", "3f", 0.395, 0, 0], ["In", "3g", 0.7546, 0, 0.5], ["Sb", "2d", "1/3", "2/3", 0.5]]}}, "values": {"formation_energy_eV_per_atom": 0.034, "energy_above_hull_meV_per_atom": 124, "cohesive_energy_eV_per_atom": 2.54, "band_gap_eV": 0.0, "states_at_fermi_level_per_eV_per_atom": 0.47, "unenhanced_sommerfeld_coefficient_mJ_per_K2_per_mol_of_atoms": 1.12, "density_g_per_cm3": 7.07, "volume_Å3_per_atom": 26.04, "magnetic_order": "none", "formation_energy_with_spin_orbit_eV_per_atom": 0.034, "band_gap_with_spin_orbit_eV": 0.0, "states_at_fermi_level_with_spin_orbit_per_eV_per_atom": 0.46, "dimensions_of_bonding": 3, "is_polar": false, "nearest_neighbours_Å": {"Zn–In": 2.9, "In–Sb": 3.04}, "neighbours": {"Zn": "9 In (6 at 2.90 and 3 at 3.04 Å) [tricapped trigonal prism]", "In1": "1 Zn at 3.04 Å, 4 Sb at 3.28 Å and 6 In (4 at 3.45 and 2 at 3.65 Å)", "In2": "2 Zn at 2.90 Å, 2 Sb at 3.04 Å and 8 In (2 at 3.29, 4 at 3.45 and 2 at 3.65 Å)", "Sb": "9 In (3 at 3.04 and 6 at 3.28 Å)"}, "lowest_mixture_of_other_formulas": [{"formula": "InSb", "space_group": "F-43m", "share_of_atoms": 0.444, "formation_energy_eV_per_atom": -0.201, "structure_is_from": "the Materials Project"}, {"formula": "ZnIn2", "space_group": "Fm-3m", "share_of_atoms": 0.333, "formation_energy_eV_per_atom": 0.0, "structure_is_from": "Alexandria"}, {"formula": "In", "share_of_atoms": 0.222}], "energy_above_that_mixture_meV_per_atom": 124}, "notes_on_the_results": {"notes": ["No lower state came from starting with parallel or opposed spins."], "on_the_method": {"known_error": "On compounds with a large volume per atom in our tests, it missed measured formation enthalpies by 0.06 eV per atom and volumes by 1.7% on average. Its competing phases and elements may have used any of our builds. Put on one zero, their energies agreed within 0.13 meV per atom in nine of ten, but about one magnetic run in fifty ended in another state."}}, "run_times": {"relaxation_and_ground_state": ["The learned potential PET-MAD, first guess at the structure, which DFT may not use (9 atoms): 11 s on 4 vCPUs (AMD EPYC).", "r²SCAN+rVV10 single point, 7 runs (9 atoms): from 7 s (200 k-points, light settings) to 28 s (200 k-points, spin-polarised, light settings) on 4 vCPUs (Intel Xeon), summing to 2.2 min.", "r²SCAN+rVV10 single point, 3 runs (18 atoms, spin-polarised, light settings): from 7 s (100 k-points) to 15 s (144 k-points) on 16 vCPUs (AMD EPYC), summing to 30 s.", "r²SCAN+rVV10 relaxation, 2 runs (9 atoms): 9 s (225 k-points, 4 steps) and 17 s (588 k-points, 5 steps) on 16 vCPUs.", "r²SCAN+rVV10 single point with band energies (9 atoms, 225 k-points, bands at 116 k-points): 9 s on 16 vCPUs (AMD EPYC).", "r²SCAN+rVV10 single point with density of states (9 atoms, 112 k-points, 896-point k-mesh for the density of states): 8 s on 16 vCPUs (AMD EPYC).", "r²SCAN+rVV10+SOC single point with density of states (9 atoms, 112 k-points, 896-point k-mesh for the density of states): 19 s on 16 vCPUs (AMD EPYC).", "Together these used 34 vCPU-minutes."]}}